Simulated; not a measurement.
{"guest": "Pd", "face": "tetragonal WSi₂(112)", "about": "Pd in place of W, from the face inwards. That bears on whether it gathers at the face of a growing film of WSi2, or is buried in it. The face was cut from the crystal with a = 3.23, c = 7.86 Å, with Si outermost. Its outer atoms shift off their symmetric places, in patterns that lie within 0.02 eV a cell of one another.", "method": "Plane-wave PAW DFT in VASP 6.6.1, with its usual datasets at 450 eV. rev-vdW-DF2 made the structures, from the proposals of the learned potential PET-MAD. RPBE, BEEF-vdW and r²SCAN+rVV10 are single points on those, with all lengths scaled to each one's own lattice. The face is an ideal one, in a small cell with no other defect, and energies are electronic unless they say otherwise. The slab is W20Si48, 10.4 Å thick with its lowest 20 atoms held, in a cell of 0.83 nm² by 24 Å. Its k-mesh is 3×2 shifted for structures and 4×4 shifted for energies, which are extrapolated from a Gaussian smearing of 0.2 eV, and have a dipole correction. The slab's runs have no spin, and each state was tested for a magnet from one start in rev-vdW-DF2. Against rev-vdW-DF2's, lengths are +0.5% in RPBE, +0.0% in BEEF-vdW, -0.6% in r²SCAN+rVV10. The guest is counted from solid Pd, and the atom that it replaces from solid W, which needn't be in equilibrium with this compound.", "search": "One W atom was replaced in each of 3 of its planes. At each site, PET-MAD relaxed 32 starts up to 1.5 Å off the site, and DFT the lowest one or two that stayed within 2.4 Å of it and left the other atoms on theirs. Any structure in which whole planes of the film had slid was set aside, even if lower, since these values are for the unfaulted film. The guest may be lower between the atoms, on top of the face, or where a neighbour has filled the site, none of which is sought here, and nor is any barrier.", "known_errors": ["Our check against measurements, mostly quoted ones, had only lone atoms in pure metals, with no halogen and only two on a lattice site. It added the interstitials' zero-point energies. For the deepest H's energy against the enthalpy of solution in the bulk, in 14 cases (H), rev-vdW-DF2 was off by a mean 0.11 eV (24% of their mean size), and by 21% in the changes between them, which met our mark. The first figure is 42% in RPBE, 52% in BEEF-vdW and 23% in r²SCAN+rVV10. For the face's state against the deepest, beside the enthalpy of segregation, in 15 cases (C, S, Si and H), rev-vdW-DF2 was off by a mean 0.29 eV (23% of their mean size), and by 56% in the changes between them, which missed our mark. The first figure is 25% in RPBE, 25% in BEEF-vdW and 30% in r²SCAN+rVV10. Those on a lattice site were off by 0.70 eV (50%) and 0.75 eV (79%), against measurements that we had marked beforehand as weak.", "In random samples, the differences between a case's states and tops moved by a mean 0.01 eV (1% of their mean size) and at most 0.10 eV, in 174 cases, with two more k-points each way in rev-vdW-DF2. Lone atoms' formation energies then moved by a mean 0.01 eV (1% of their mean size) and at most 0.14 eV, in 171 cases. The Bader charges' grid wasn't tested.", "Our DFT code, a second code with its own datasets, differed on the energies between states and tops by a mean 0.02 eV (1% of their mean size) and at most 0.14 eV, in 122 cases, and in r²SCAN+rVV10 by a mean 0.02 eV (1% of their mean size) and at most 0.15 eV, in 122 cases. It didn't repeat the formation energies.", "On lattice sites, a larger slab moved those differences in rev-vdW-DF2 by a mean 0.11 eV (13% of their mean size) and at most 0.53 eV, in 18 cases, and the formation energies by a mean 0.09 eV (5% of their mean size) and at most 0.59 eV, in 20 cases.", "Between the atoms, a larger slab moved those differences in rev-vdW-DF2 by a mean 0.08 eV (4% of their mean size) and at most 0.37 eV, in 9 cases, and the formation energies by a mean 0.05 eV (4% of their mean size) and at most 0.20 eV, in 9 cases.", "With three times the starts, on the same potential, 1 of 119 states and 1 of 15 tops were new or over 0.05 eV lower."], "sites": [{"site_under_the_outermost_atoms_Å": 1.2, "the_guest_lies": "in the site", "formation_energy_eV": {"rev-vdW-DF2": 0.3, "RPBE": 0.4, "BEEF-vdW": 0.48, "r²SCAN+rVV10": 0.56, "range": "0.26 eV, 60% of their mean size", "signs": "agree"}, "energy_over_that_at_5.1_Å_eV": {"rev-vdW-DF2": -0.89, "RPBE": -0.82, "BEEF-vdW": -0.89, "r²SCAN+rVV10": -0.9, "range": "0.08 eV, 9% of their mean size", "signs": "agree"}, "in_rev-vdW-DF2": {"move_off_the_site_Å": 0.16, "height_over_the_clean_face's_outermost_atoms_Å": -1.36, "nearest_neighbours_Å": {"Si": [2.52, 2.54, 2.6, 2.6, 2.61, 2.68, 2.68, 2.73, 2.89]}, "bader_charge_e": -0.71, "largest_move_of_a_film_atom_Å": 0.26, "it_and_its_neighbours_Å": "Pd 0.00 0.00 -1.36; Si 0.00 -0.06 -3.88; Si -0.01 2.28 -2.47; Si -2.33 1.12 -1.65; Si 2.33 1.13 -1.66; Si -0.01 -2.34 -2.51; Si 2.23 -1.18 -0.46; Si -2.23 -1.18 -0.46; Si -0.03 2.20 0.25; Si 0.01 -2.42 0.23"}}, {"site_under_the_outermost_atoms_Å": 3.1, "the_guest_lies": "in the site", "formation_energy_eV": {"rev-vdW-DF2": 0.68, "RPBE": 0.71, "BEEF-vdW": 0.86, "r²SCAN+rVV10": 0.89, "range": "0.21 eV, 27% of their mean size", "signs": "agree"}, "energy_over_that_at_5.1_Å_eV": {"rev-vdW-DF2": -0.51, "RPBE": -0.52, "BEEF-vdW": -0.51, "r²SCAN+rVV10": -0.57, "range": "0.06 eV, 11% of their mean size", "signs": "agree"}, "in_rev-vdW-DF2": {"move_off_the_site_Å": 0.13, "height_over_the_clean_face's_outermost_atoms_Å": -3.27, "nearest_neighbours_Å": {"Si": [2.54, 2.57, 2.57, 2.59, 2.6, 2.63, 2.68, 2.73, 3.01, 3.02]}, "bader_charge_e": -0.65, "largest_move_of_a_film_atom_Å": 0.26, "it_and_its_neighbours_Å": "Pd 0.00 0.00 -3.27; Si -0.02 -0.02 -5.81; Si -0.02 0.01 -0.70; Si -0.02 -2.29 -4.45; Si -0.02 2.32 -4.44; Si 2.29 1.14 -3.77; Si -2.32 1.14 -3.76; Si 2.29 -1.17 -2.51; Si -2.35 -1.16 -2.51; Si -0.03 2.41 -1.46; Si -0.02 -2.34 -1.36"}}, {"site_under_the_outermost_atoms_Å": 5.1, "the_guest_lies": "in the site", "formation_energy_eV": {"rev-vdW-DF2": 1.19, "RPBE": 1.23, "BEEF-vdW": 1.37, "r²SCAN+rVV10": 1.47, "range": "0.28 eV, 21% of their mean size", "signs": "agree"}, "in_rev-vdW-DF2": {"move_off_the_site_Å": 0.02, "height_over_the_clean_face's_outermost_atoms_Å": -5.1, "nearest_neighbours_Å": {"Si": [2.63, 2.66, 2.66, 2.66, 2.67, 2.67, 2.68, 2.69, 2.69, 2.7]}, "bader_charge_e": -0.59, "largest_move_of_a_film_atom_Å": 0.13, "it_and_its_neighbours_Å": "Pd 0.00 0.00 -5.10; Si 0.00 -0.01 -7.73; Si -2.32 1.12 -5.76; Si 2.32 1.12 -5.76; Si 0.00 -0.01 -2.44; Si 0.00 2.29 -3.72; Si -2.31 -1.13 -4.38; Si 2.32 -1.13 -4.38; Si 0.00 -2.31 -6.48; Si 0.00 2.32 -6.47; Si 0.00 -2.32 -3.73"}}], "run_times": ["rev-vdW-DF2 single points on a crystal at several volumes in VASP, 3 runs (1 to 3 atoms): 327 to 403 s each on 16 vCPUs (AMD EPYC, Intel Xeon).", "RPBE single points on a crystal at several volumes in VASP, 3 runs (1 to 3 atoms): 21 to 76 s each on 16 vCPUs (AMD EPYC, Intel Xeon).", "BEEF-vdW single points on a crystal at several volumes in VASP, 3 runs (1 to 3 atoms): 225 to 552 s each on 16 vCPUs (AMD EPYC, Intel Xeon).", "r²SCAN+rVV10 single points on a crystal at several volumes in VASP, 3 runs (1 to 3 atoms): 84 to 250 s each on 16 vCPUs (AMD EPYC).", "a search with the learned potential PET-MAD, 4 runs (68 atoms): 51 to 108 s each on 16 vCPUs (AMD EPYC).", "rev-vdW-DF2 relaxation of a slab in VASP, with the learned potential PET-MAD choosing the steps, 5 runs (68 atoms): 495 to 774 s each on 16 vCPUs (AMD EPYC, Intel Xeon).", "rev-vdW-DF2 single point on a slab in VASP, with Bader's charges by critic2, 4 runs (68 atoms): 405 to 650 s each on 16 vCPUs (AMD EPYC, Intel Xeon).", "RPBE, BEEF-vdW and r²SCAN+rVV10 single points on a slab in VASP, 4 runs (68 atoms): 1,932 to 4,646 s each on 16 vCPUs (AMD EPYC, Intel Xeon).", "rev-vdW-DF2 test for spin in VASP, 4 runs (68 atoms): 824 to 1,513 s each on 16 vCPUs (AMD EPYC, Intel Xeon)."]}